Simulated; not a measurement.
{"material": "amorphous SiO₂/largely crystalline HfO₂ with an oxide layer of 50% Ga and 50% Li", "family": "dipole layers between amorphous silica and largely crystalline hafnia", "design": {"dopant": "Li", "codopant": "Ga", "share": 50}, "added_cations_1e14_per_cm2": {"Ga": 3.63, "Li": 3.63}, "method": "Learned potentials made this structure. NEP89 quenched the two films, and PET-MAD relaxed them, and then, with every mass set to 25 u, melted the middle of the stack at 5000 K, held it at 3200 K for 4.5 ps, cooled it to 1400 K in 9 ps and then to 100 K, and relaxed it. r²SCAN at 500 eV (PAW, Γ point, dipole correction) then relaxed it for up to 12 steps, towards 0.12 eV/Å. Atoms tagged 0 stayed where the potentials put them, and those tagged 2 moved as one body. The undoped stacks' and crystalline oxides' values were calculated beforehand in the DFT code, with the same PAW files. A threshold shift is the vacuum step of a blank, which is the same stack with a layer of HfO₂, less this stack's.", "check_against_measurements": "This method missed its check: for six elements, differences between mean shifts were 0.32 V off, where 0.25 was allowed and predicting no change gives 0.44. That supports a large change's direction, and not its size. The other quantities are unchecked. No measured shift was compared for Ga. No measured shift was compared for Li.", "limits": "There is no silicon channel, gate metal or fixed charge, and the layer was put at the interface by hand. The potentials have no explicit long-range electrostatics. PET-MAD's energies favour large dipoles more than r²SCAN's do, so it probably exaggerates differences between layers. The slab's free faces can set its gap. The melt's height is fixed by an assumed volume for each oxide, which the added thickness mostly repeats.", "note": "This is one small glass. Its step scatters from glass to glass by 0.6 to 1.2 V, depending on the layer, so only the mean of many is a prediction. A state's shares are as the DFT code divides it among the atoms, and another division would give other shares.", "zero_of_the_shifts": "The blank only adds HfO₂ to HfO₂, which should shift nothing, yet its vacuum step lies 0.26 ± 0.05 V from that of the stack with no layer, for an unknown cause. So the zero of these shifts is unsure by about that much, and those from the blank were mostly more negative than the measured ones.", "threshold_shift_of_all_cells_V": {"mean": -0.603, "standard_error": 0.082, "cells": 127, "mean_from_the_stack_with_no_layer": -0.336}, "r2SCAN": {"vacuum_step_hafnia_less_silica_eV": -1.535, "slab_gap_eV": 4.177, "highest_filled_state_shares": {"O": 0.94, "Si": 0.04, "Hf": 0.0, "Li": 0.0, "Ga": 0.02}, "lowest_empty_state_shares": {"O": 0.46, "Si": 0.0, "Hf": 0.49, "Li": 0.02, "Ga": 0.02}, "threshold_shift_V": 0.245, "largest_force_left_eV_per_angstrom": 0.116, "dopants": {"Ga": {"effective_coordination_number": 3.95, "oxygen_bond_angstrom": 1.836, "share_of_its_oxygens_on_Si": 0.38, "share_of_its_oxygens_on_Hf": 0.62}, "Li": {"effective_coordination_number": 2.97, "oxygen_bond_angstrom": 2.009, "share_of_its_oxygens_on_Si": 0.62, "share_of_its_oxygens_on_Hf": 0.46}}, "Si_O_Si_bridges": 43, "oxygens_on_one_Si": 10, "O_O_bonds": 0}, "structure_from_the_learned_potentials": {"cell_angstrom": [10.5, 10.5, 28.0], "elements": "O O O Si O Si Si Si Si O O O Si O O Si O O Si O Si O O Si O Si O Si O Si O O O O O Si O O Si O Si O O O O O O Si O O O O O O O Si O Si Si Si Si O Si O O O O O Si O O O O Hf O Hf Hf O O O O O O O O O Hf Hf O O O Hf O Hf O O O O Hf O Hf O O O Hf O Hf Hf O O O O Hf Hf Hf O Hf Hf O Hf O O O Hf Hf Hf O O O Hf O Hf O O O O O O O O Hf O O O Li O Ga Ga Ga O O Ga Li O Li O O Li O O", "tags": "1010011110010111110000110000100011111101010100100001000111101011010101002212212212222111212111222221221121112122122111121111221212211121211112221111111111111111", "positions_angstrom": [[2.946, 5.605, 9.988], [8.64, 5.703, 7.552], [2.065, 9.746, 9.195], [5.654, 4.928, 6.742], [6.681, 10.021, 8.852], [5.372, 0.41, 8.692], [0.919, 3.933, 12.215], [2.452, 6.29, 13.83], [1.673, 4.881, 9.3], [6.353, 4.644, 8.189], [8.553, 8.902, 7.434], [1.665, 2.499, 12.326], [1.719, 0.686, 8.533], [9.015, 8.799, 12.025], [6.989, 6.988, 12.417], [9.33, 10.276, 11.347], [4.916, 0.973, 10.132], [0.373, 0.124, 11.735], [2.967, 1.622, 5.964], [2.766, 3.223, 5.653], [8.082, 9.222, 8.931], [2.188, 3.916, 8.022], [7.677, 7.964, 9.975], [1.556, 1.188, 11.393], [8.873, 7.211, 5.405], [7.969, 4.474, 8.399], [9.904, 9.843, 5.393], [2.728, 4.519, 6.607], [9.895, 3.65, 12.618], [0.227, 0.651, 5.934], [0.451, 7.987, 6.774], [4.494, 1.259, 5.471], [7.169, 4.306, 12.004], [9.215, 10.056, 9.733], [8.62, 4.244, 9.775], [3.294, 8.752, 8.878], [1.435, 1.618, 9.82], [5.221, 5.89, 11.045], [8.563, 2.838, 6.011], [2.914, 0.4, 11.691], [8.208, 5.837, 5.981], [4.671, 2.284, 12.438], [2.876, 1.287, 7.558], [6.062, 10.465, 17.096], [8.455, 3.114, 7.625], [5.592, 3.574, 5.877], [1.77, 7.649, 14.425], [9.53, 8.482, 6.22], [0.432, 0.506, 7.55], [6.58, 5.996, 5.934], [1.726, 0.815, 5.272], [3.944, 8.045, 10.228], [4.114, 5.325, 6.868], [0.811, 6.047, 8.561], [7.326, 1.817, 5.596], [8.291, 7.459, 11.444], [6.787, 10.046, 14.391], [4.467, 0.851, 11.7], [3.765, 6.556, 10.959], [1.43, 6.865, 7.309], [5.195, 3.11, 13.773], [1.761, 5.754, 6.158], [6.184, 5.486, 12.277], [0.923, 4.268, 10.587], [8.563, 4.352, 5.325], [3.281, 6.801, 12.477], [5.712, 1.647, 7.709], [4.392, 9.701, 8.175], [5.797, 2.002, 6.138], [9.377, 6.322, 11.477], [2.737, 7.598, 7.939], [9.898, 2.016, 5.63], [8.218, 3.119, 20.915], [9.691, 10.118, 22.299], [1.3, 1.381, 15.651], [9.693, 3.118, 22.299], [1.854, 8.368, 21.196], [6.946, 8.17, 18.994], [0.487, 4.866, 22.667], [2.967, 6.618, 20.912], [2.065, 6.678, 17.12], [5.688, 6.62, 20.718], [8.546, 1.37, 22.728], [3.295, 4.868, 22.726], [8.216, 6.622, 20.916], [2.18, 3.39, 17.053], [5.53, 3.151, 18.604], [2.906, 8.478, 16.167], [0.486, 8.369, 22.67], [6.593, 6.241, 16.777], [5.687, 10.119, 20.718], [4.838, 10.178, 18.498], [9.852, 0.829, 17.925], [0.625, 6.812, 18.566], [0.44, 3.118, 20.711], [5.735, 1.368, 22.675], [2.969, 3.119, 20.911], [8.546, 8.371, 22.728], [4.441, 3.117, 22.302], [4.285, 1.74, 18.076], [7.104, 1.37, 21.203], [3.294, 1.369, 22.725], [5.312, 4.807, 13.53], [3.303, 5.596, 15.056], [7.106, 4.869, 21.202], [0.894, 9.212, 16.632], [5.571, 6.672, 18.438], [0.912, 10.032, 18.587], [0.438, 10.117, 20.712], [6.869, 3.075, 17.116], [0.438, 6.619, 20.713], [8.547, 4.871, 22.727], [7.892, 1.029, 13.832], [7.102, 8.37, 21.205], [1.856, 4.867, 21.196], [1.647, 1.38, 19.127], [10.266, 0.209, 15.839], [3.162, 1.537, 16.195], [6.933, 4.907, 19.066], [4.438, 10.118, 22.302], [4.416, 8.183, 17.885], [8.309, 0.874, 11.878], [4.425, 4.909, 18.02], [7.989, 4.817, 17.387], [1.855, 1.369, 21.196], [9.692, 6.619, 22.299], [9.561, 3.68, 17.711], [5.736, 4.868, 22.672], [3.575, 10.376, 15.064], [4.439, 6.617, 22.302], [5.69, 3.118, 20.718], [7.775, 1.002, 17.356], [8.678, 1.569, 15.643], [9.259, 6.467, 17.589], [3.294, 8.368, 22.724], [1.883, 8.32, 19.163], [0.486, 1.369, 22.667], [6.825, 1.462, 19.128], [2.992, 10.2, 17.549], [8.469, 9.527, 16.672], [0.748, 3.093, 18.478], [2.966, 10.119, 20.912], [8.215, 10.12, 20.915], [5.734, 8.368, 22.677], [8.121, 8.911, 14.911], [5.181, 10.046, 12.354], [8.465, 8.208, 17.926], [5.03, 9.594, 14.206], [2.924, 5.044, 16.803], [4.553, 8.021, 15.018], [9.954, 8.536, 18.903], [8.855, 4.559, 11.482], [0.448, 8.849, 13.375], [6.649, 2.524, 14.079], [5.692, 8.712, 11.049], [1.55, 5.089, 13.156], [1.361, 4.921, 19.09], [5.16, 6.229, 15.102], [4.198, 2.793, 15.016], [9.574, 10.095, 14.135]]}, "structure_after_r2SCAN": {"cell_angstrom": [10.5, 10.5, 28.0], "elements": "O O O Si O Si Si Si Si O O O Si O O Si O O Si O Si O O Si O Si O Si O Si O O O O O Si O O Si O Si O O O O O O Si O O O O O O O Si O Si Si Si Si O Si O O O O O Si O O O O Hf O Hf Hf O O O O O O O O O Hf Hf O O O Hf O Hf O O O O Hf O Hf O O O Hf O Hf Hf O O O O Hf Hf Hf O Hf Hf O Hf O O O Hf Hf Hf O O O Hf O Hf O O O O O O O O Hf O O O Li O Ga Ga Ga O O Ga Li O Li O O Li O O", "tags": "1010011110010111110000110000100011111101010100100001000111101011010101002212212212222111212111222221221121112122122111121111221212211121211112221111111111111111", "positions_angstrom": [[3.009, 5.618, 9.931], [8.64, 5.703, 7.552], [2.081, 9.756, 9.196], [5.654, 4.928, 6.742], [6.681, 10.021, 8.852], [5.372, 0.41, 8.667], [0.968, 4.021, 12.252], [2.535, 6.449, 13.752], [1.701, 4.897, 9.294], [6.353, 4.644, 8.189], [8.553, 8.902, 7.434], [1.645, 2.549, 12.333], [1.719, 0.686, 8.533], [8.994, 8.935, 12.024], [7.033, 7.092, 12.398], [9.382, 10.366, 11.282], [4.89, 1.023, 10.071], [0.45, 0.13, 11.647], [2.967, 1.622, 5.964], [2.766, 3.223, 5.653], [8.082, 9.222, 8.931], [2.188, 3.916, 8.022], [7.706, 7.981, 9.972], [1.603, 1.248, 11.378], [8.873, 7.211, 5.405], [7.969, 4.474, 8.399], [9.904, 9.843, 5.393], [2.728, 4.519, 6.607], [9.932, 3.798, 12.662], [0.227, 0.651, 5.934], [0.451, 7.987, 6.774], [4.494, 1.259, 5.471], [7.256, 4.448, 11.892], [9.235, 10.067, 9.69], [8.714, 4.292, 9.74], [3.31, 8.778, 8.831], [1.479, 1.661, 9.803], [5.318, 6.009, 10.913], [8.563, 2.838, 6.011], [2.968, 0.49, 11.715], [8.208, 5.837, 5.981], [4.718, 2.417, 12.351], [2.876, 1.287, 7.558], [6.254, 10.854, 16.992], [8.455, 3.114, 7.625], [5.592, 3.574, 5.877], [1.87, 7.836, 14.296], [9.53, 8.482, 6.22], [0.432, 0.506, 7.55], [6.58, 5.996, 5.934], [1.726, 0.815, 5.272], [3.986, 8.101, 10.165], [4.114, 5.325, 6.868], [0.811, 6.047, 8.561], [7.326, 1.817, 5.596], [8.339, 7.561, 11.451], [6.964, 10.335, 14.286], [4.512, 0.961, 11.652], [3.83, 6.605, 10.864], [1.43, 6.865, 7.309], [5.282, 3.283, 13.65], [1.761, 5.754, 6.158], [6.254, 5.606, 12.162], [0.966, 4.341, 10.62], [8.563, 4.352, 5.325], [3.356, 6.862, 12.377], [5.712, 1.647, 7.709], [4.396, 9.72, 8.109], [5.797, 2.002, 6.138], [9.456, 6.453, 11.497], [2.737, 7.598, 7.939], [9.898, 2.016, 5.63], [8.431, 3.54, 20.756], [9.905, 10.54, 22.141], [1.473, 1.733, 15.584], [9.907, 3.54, 22.141], [2.068, 8.789, 21.038], [7.137, 8.584, 18.843], [0.701, 5.288, 22.509], [3.181, 7.039, 20.753], [2.27, 7.034, 17.001], [5.902, 7.041, 20.559], [8.76, 1.791, 22.57], [3.509, 5.29, 22.567], [8.429, 7.043, 20.757], [2.394, 3.741, 16.969], [5.748, 3.54, 18.448], [3.073, 8.808, 16.057], [0.7, 8.79, 22.512], [6.787, 6.625, 16.599], [5.901, 10.54, 20.56], [5.04, 10.528, 18.383], [10.041, 1.215, 17.773], [0.812, 7.215, 18.422], [0.654, 3.539, 20.553], [5.949, 1.789, 22.516], [3.183, 3.54, 20.753], [8.76, 8.792, 22.57], [4.655, 3.538, 22.143], [4.509, 2.092, 18.007], [7.318, 1.791, 21.045], [3.508, 1.79, 22.566], [5.361, 4.954, 13.386], [3.455, 5.831, 14.958], [7.32, 5.291, 21.043], [1.07, 9.555, 16.493], [5.8, 7.06, 18.27], [1.103, 10.436, 18.437], [0.652, 10.538, 20.554], [7.057, 3.477, 16.936], [0.652, 7.04, 20.554], [8.761, 5.292, 22.569], [8.062, 1.31, 13.688], [7.316, 8.791, 21.046], [2.07, 5.288, 21.038], [1.846, 1.787, 18.971], [10.441, 0.553, 15.685], [3.32, 1.849, 16.147], [7.164, 5.308, 18.899], [4.652, 10.539, 22.144], [4.609, 8.544, 17.734], [8.437, 1.061, 11.738], [4.639, 5.295, 17.903], [8.192, 5.206, 17.197], [2.069, 1.79, 21.037], [9.905, 7.04, 22.141], [9.76, 4.086, 17.538], [5.95, 5.289, 22.514], [3.755, 10.683, 14.993], [4.653, 7.038, 22.144], [5.904, 3.539, 20.559], [7.98, 1.41, 17.2], [8.863, 1.919, 15.466], [9.442, 6.876, 17.458], [3.507, 8.79, 22.565], [2.077, 8.717, 19.009], [0.7, 1.791, 22.509], [7.098, 1.916, 18.978], [3.172, 10.559, 17.452], [8.661, 9.921, 16.538], [0.927, 3.492, 18.345], [3.18, 10.54, 20.754], [8.429, 10.541, 20.757], [5.948, 8.79, 22.518], [8.3, 9.227, 14.814], [5.29, 10.192, 12.289], [8.674, 8.613, 17.795], [5.207, 9.879, 14.157], [3.119, 5.394, 16.725], [4.67, 8.294, 14.902], [10.147, 8.944, 18.788], [8.963, 4.682, 11.428], [0.553, 9.028, 13.278], [6.749, 2.73, 13.93], [5.721, 8.784, 11.032], [1.627, 5.186, 13.169], [1.558, 5.324, 18.938], [5.303, 6.513, 14.933], [4.34, 3.039, 14.934], [9.744, 10.386, 14.005]]}, "run_times": ["melt and quench of 2 cells with the learned potential PET-MAD, 64 runs (160 atoms): 3,092 to 6,317 s each on 4 vCPUs (AMD EPYC, Intel Xeon).", "r²SCAN relaxation, 128 runs (160 atoms): 94 to 675 s each on 16 vCPUs (AMD EPYC, Intel Xeon).", "HSE06 single point, 4 runs (160 atoms): 408 to 799 s each on 16 vCPUs (AMD EPYC, Intel Xeon)."]}